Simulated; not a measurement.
{"formula": "NaPb", "space_group": "I4_1/acd", "property": "spin–orbit splittings at the band edges", "method": {"name": "r²SCAN with spin–orbit coupling", "program": "our DFT code", "known_error": "In our tests on 11 semiconductors with no atom heavier than tellurium, r²SCAN's split-off energies were typically 5% under the measured ones (in Carrier and Wei, arXiv:cond-mat/0403409), while its gaps are usually too narrow, and its spin splittings have had only one test against measurement (Sakano et al., arXiv:1205.3005)."}, "notes": ["The bands, and so the gap, were made self-consistent with spin–orbit coupling, with no atom moved.", "The crystal has an inversion, which with time reversal keeps every level twofold, so no band's spins are split.", "Coordinates of k are in the reciprocal axes of the conventional cell.", "The remaining notes are on the crystal's structure and ground state.", "Without spin–orbit coupling, the gap in r²SCAN of a compound of Pb, Bi or Po can be far wider than the real one, as it is in PbTe and Bi₂Te₃."], "caution": "The crystal's structure or ground state is in some doubt; see the notes after the results.", "structure": {"origin_choice": 2, "cell": {"a": 10.589, "c": 17.844}, "sites": [["Na", "16e", 0.117, 0, 0.25], ["Na", "16f", 0.1283, 0.3783, 0.125], ["Pb", "32g", 0.0697, 0.1193, 0.4381]], "relaxed_in": "r²SCAN", "starting_structure": "a measured one from the Crystallography Open Database"}, "values": {"r²SCAN_gap_without_the_coupling_eV": 0.29, "r²SCAN_gap_with_the_coupling_eV": 0.34, "valence_top_at": "near k = (0.01, 0, 0.92)", "conduction_bottom_at": "near k = (0.48, 0.48, 0)", "valence_spin_splitting_meV": 0, "valence_spin_splitting_coefficient_α_eV_Å": 0, "conduction_spin_splitting_meV": 0, "conduction_spin_splitting_coefficient_α_eV_Å": 0}, "ground_state": {"method": "r²SCAN", "program": "our DFT code", "energy_above_hull_meV_per_atom": 0, "magnetic_order": "none"}, "notes_on_the_results": {"notes": ["Without the coupling, neither edge is a threefold level that lies clear of the other bands, so no split-off energy is given.", "The remaining notes are on the crystal's structure and ground state.", "Only estimates put some other structures of this formula higher, so one may still be lower. They rest partly on stored DFT results in ABINIT's r²SCAN and our DFT code's r²SCAN, shifted by a fit to the scale of our DFT code's r²SCAN, and partly on a structure that a learned potential relaxed, and DFT didn't.", "The ground state's band edges weren't searched for again with spin–orbit coupling, so its gap with that may be too wide."]}, "run_times": {"this_property": ["Our DFT code, r²SCAN+SOC single point with band energies (32 atoms, 16 k-points, with a search for the band edges over many further k-points): 45 s on 16 vCPUs (AMD EPYC)."]}}